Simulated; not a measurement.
{"formula": "C4H10SeSn", "space_group": "P2_1/c", "property": "orbital make-up of the electronic states", "method": {"name": "r²SCAN+rVV10, with Löwdin's projections of the states", "program": "our DFT code", "known_error": "In our tests on 61 crystals, our DFT code and VASP agreed within 0.05 eV on a centre and 1 point on a share nine times in ten, but another choice of orbitals often changes a share by 10 to 60% of itself, and typically moves a centre by 0.1 eV, or by 0.3 for an early metal's d and 0.7 for a metal's p."}, "notes": ["Our DFT code projects the states on free atoms' orbitals, made orthogonal by Löwdin's method, and our own script averages over energy, so counts and shares are approximate.", "A shell's centre is the mean energy of the middle 80% of its filled states, over all its element's atoms, and its marks are the means around their 10% and 90% points. Its count includes its share of the bonds, so a formally empty shell has one too.", "The shares of the highest filled and the lowest empty state are means over any states that are degenerate with them. Those within 0.3 eV can differ, since a flatter band nearby can outweigh that state.", "These states are calculated without spin–orbit coupling, which would split Se 4p and Sn 5p.", "The remaining notes are on the crystal's structure and ground state.", "In a crystal of molecules, the gap in r²SCAN+rVV10 was typically 35 to 45% narrower than by G₀W₀ in our tests."], "caution": "Some of these results are doubtful; see the notes after them.", "structure": {"cell": {"a": 9.046, "b": 11.077, "c": 6.801, "beta": 83.99}, "sites": [["Sn", "4e", 0.236, 0.0219, 0.1798], ["C", "4e", 0.0045, 0.0748, 0.2198], ["C", "4e", 0.2759, 0.6532, 0.8003], ["C", "4e", 0.2925, 0.0091, 0.8584], ["C", "4e", 0.3705, 0.1617, 0.2904], ["H", "4e", -0.0133, 0.1473, 0.328], ["H", "4e", 0.0223, 0.6082, 0.4237], ["H", "4e", 0.1711, 0.7019, 0.83], ["H", "4e", 0.3262, 0.6428, 0.9381], ["H", "4e", 0.2965, 0.2285, 0.3661], ["H", "4e", 0.3237, 0.583, 0.315], ["H", "4e", 0.3498, 0.7049, 0.6949], ["H", "4e", 0.386, 0.0687, 0.8119], ["H", "4e", 0.4403, 0.2051, 0.1702], ["H", "4e", 0.4403, 0.123, 0.3957], ["Se", "4e", 0.131, 0.0585, 0.7049]], "relaxed_in": "r²SCAN+rVV10", "starting_structure": "a measured one from the Crystallography Open Database"}, "values": {"filled_shells": {"Sn 5s": {"electrons_per_atom": 1.1, "centre_eV": -7.72, "lower_mark_eV": -13.5, "upper_mark_eV": -5.8}, "Sn 5p": {"electrons_per_atom": 1.9, "centre_eV": null, "lower_mark_eV": null, "upper_mark_eV": -1.8}, "C 2p": {"electrons_per_atom": 3.6, "centre_eV": -4.84, "lower_mark_eV": -7.1, "upper_mark_eV": -2.3}, "H 1s": {"electrons_per_atom": 0.6, "centre_eV": -5.62, "lower_mark_eV": -7.8, "upper_mark_eV": -3.5}, "Se 4p": {"electrons_per_atom": 4.1, "centre_eV": -2.73, "lower_mark_eV": -7.7, "upper_mark_eV": -0.2}}, "shares_within_0.3_eV_of_the_valence_band_top_percent": {"Se 4p": 72, "C 2p": 16, "H 1s": 4, "Sn 5p": 4, "Sn 5s": 1, "the rest": 3}, "shares_within_0.3_eV_of_the_conduction_band_bottom_percent": {"Se 4p": 22, "C 2p": 14, "H 1s": 14, "Sn 5p": 11, "Sn 5s": 3, "the rest": 36}, "shares_of_the_highest_filled_state_percent": {"Se 4p": 68, "C 2p": 20, "Sn 5p": 5, "H 1s": 4, "the rest": 3}, "shares_of_the_lowest_empty_state_percent": {"H 1s": 21, "Se 4p": 17, "C 2p": 9, "Sn 5s": 7, "Sn 5p": 5, "the rest": 41}}, "ground_state": {"method": "r²SCAN+rVV10", "program": "our DFT code", "energy_above_hull_meV_per_atom": 240, "magnetic_order": "none"}, "notes_on_the_results": {"notes": ["Part of Sn 5p lies far down, among the s bands, which pull its lower mark down to −13.0 eV, and can pull its centre too, which comes out at −4.19 eV, so neither is given as a value.", "Energies are from the valence-band top, and states are counted down to −12 eV, or −17 for Sn 5s, Sn 5p, C 2p and Se 4p. A shell may have gaps between its marks, so its centre is a mean and needn't be a level. Weight in a distant band can pull a mark far out, and the centre too.", "The rest of the states lies in shells that aren't named, such as most elements' outer s, or in no orbital, as between the atoms. At the lowest empty state it is so large that the named shells are a poor description.", "The remaining notes are on the crystal's structure and ground state.", "Its volume ends 5% smaller than in the measured structure from which it began. The calculation leaves out thermal and zero-point expansion."]}, "run_times": {"this_property": ["Our DFT code, r²SCAN+rVV10 single point with density of states (64 atoms, 36 k-points, 280-point k-mesh for the density of states): 1.9 min on 16 vCPUs (AMD EPYC)."]}}